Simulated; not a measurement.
{"property": "capture of carriers at a defect's level", "host": "hexagonal La₂O₃", "formula": "La2O3", "space_group": "P-3m1", "defect": "Fe on a site of La", "symbol": "Fe_La", "level": "(0/-1)", "series": ["Capture at the levels of Fe_La in hexagonal La₂O₃", "Capture at the (0/-1) level of Fe_La in hexagonal La₂O₃, alone and with a neighbouring defect", "Capture at the (0/-1) level of defects on a site of La in hexagonal La₂O₃", "Capture at the (0/-1) level of Fe on a cation's site, in several hosts"], "method": "Every value is calculated by DFT, and not measured, in our plane-wave PAW DFT code. Each is under its method's name: the screened hybrid HSE06; DD-r²SCAN, which is r²SCAN with a share of 1/ε∞ = 0.225 of unscreened exact exchange; the middle-range hybrid HISS; or plain r²SCAN, whose gap is too narrow. The cell has 120 sites, on r²SCAN's lattice, with one mean-value k-point and smooth cutoffs centred on 510 eV (HSE06 and HISS) and 540 eV (DD-r²SCAN and r²SCAN). Each charge's start came from a search of many sites, shapes and spins in r²SCAN and HSE06. HSE06 relaxed those starts. To find two states that a downhill path joins, one charge's structure is then given the other charge and relaxed. Each method relaxed both states at those spins, and followed each along the line through the minima, with closed shells kept unpolarised. Lower electronic states were searched for at both minima's structures, and not at the other points. The points take a looser SCF tolerance than the default, which moved a test's energy by under 0.2 meV. Where the carrier leaves its orbital on the defect, the difference of the two curves is extended as a straight line. Levels have Kumagai and Oba's correction (Phys. Rev. B 89, 195205), and count from that method's own band edges. The ions beyond the cell are added, as a second vibration that a point charge displaces, to the relaxation energies, Huang–Rhys factors, light, barriers and cross-sections. Cross-sections follow Alkauskas, Yan and Van de Walle (Phys. Rev. B 90, 075202), on each method's anharmonic curves. All take HSE06's electron–phonon coupling with the bands within 26 meV of the edge, uncorrected for the cell's charge, and a point charge's Sommerfeld factor at HSE06's harmonic mean mass. That analysis is by our own code. There is no spin–orbit coupling, dispersion term, vibrational entropy or narrowing of the gap by vibrations.", "lab_check": {"result": "This kind missed most of the marks that were set before it was compared with measurements. Only its levels passed. The figures are HSE06's, mostly for Si, Ge and GaN, and no gate oxide or silicon nitride was checked.", "levels": "Passed in HSE06 and DD-r²SCAN, and missed in the other two. 55 of 57 were found, and missed by 0.13 eV on average (10% of the gap), and by up to 0.67. DD-r²SCAN's missed by 0.13, HISS's by 0.18 and r²SCAN's by 0.28. Differences within a host missed by 0.14 eV, which is 90% of their mean size, though those over 0.2 eV had the right sign in 93% of pairs. The only three in oxides (Ga₂O₃ and ZnO) were all about 0.4 eV too shallow (34 to 71% of their depth). HSE06's gaps of GaN and AlN are 8% too narrow, and the other hybrids' 5 to 16% too wide. Oxides' gaps may be further off.", "relaxation_energies": "Missed. 20 were too large by 0.17 eV on average (53% of the measured mean), as an offset and not a factor, and the other hybrids' were larger still. In GaN about 0.07 eV of that comes from how the measured ones are defined. Changes within a host were good to 28%, and those over 0.1 eV had the right sign in 96% of pairs. Ten phonon energies were 37% too low, largely as they leave out the ions beyond the cell.", "light": "Missed. All 16 energies were too low, by 0.45 eV on average (17%; DD-r²SCAN's missed by 12% and HISS's by 11%) and by up to 1.3 in ZnO, though changes over 0.2 eV within a host all had the right sign. Ten widths in GaN were within 11% on average, but their order was unreliable.", "cross_sections": "Missed badly. 30 of 44 got a value. The 16 that release under three times their relaxation energy were off by a median factor of 10, and by up to 10⁵. The other 14 were off by a median factor of about 6,000, and by up to 10¹⁰ or more, nearly all too low, as were all 7 at attractive centres.", "barriers": "Missed. The cross-sections' own had a value for only 11, which missed by 0.02 eV on average, or as much as their size. Of the 16 classical barriers on the curves, 8 were under 0.1 eV, and the rest were 0.12 to 2.3 eV. So a high barrier or a small cross-section here doesn't show that the real capture is slow."}, "known_error": "A random sample, of 69 levels of 25 defects, was repeated in HSE06 in a cell about twice as large, at one k-point. In gaps over 2 eV the levels moved by 0.3% of the gap on average, the relaxation energies by 1.5% of their mean and the barriers by 5% of theirs. In narrower gaps those were 1.3%, 7% and 27%, the last mostly in a few cases. Cross-sections typically moved under twofold, but at worst by over 10⁵ (in Ge). By the later, fuller set of those repeats, about one in nine distances between the minima, and one in seven Huang–Rhys factors, moved by 10% or more. Searching 26 crossings in all coordinates changed their barriers by about 20% of their mean, and lowered 5 by over 0.1 eV. In a small cell, VASP's HSE06 repeated 172 sums of the two relaxation energies to 0.3% of their mean in the wider gaps, and to 0.5% in the narrower. In one more it ended in another electronic state, and was 55% higher. A barrier that rests on an extended curve is rough. Searching 47 defects again, with three times the random moves, found a state that was over 0.1 eV lower at 5 of their 154 stable charges (3%), all in oxides.", "definitions": "Q is the mass-weighted distance along the straight line from the higher charge's minimum (x = 0) to the lower's (x = 1). A charge's relaxation energy is its energy at the other's structure above its own minimum. Its phonon energy is from the cell's curvature along Q about that minimum, and its Huang–Rhys factor counts the phonons in its relaxation. A barrier on the curves is the least classical energy at which the two states meet, with the carrier at its band's edge. Tunnelling or a crossing off the line can make a real activation energy far lower, and a repulsive centre's field adds to it. Marcus's is (released − λ)²/4λ, for the mean relaxation energy λ, where the two are within twofold. A capture is inverted if it releases more than the final charge's relaxation energy. Light's energies are vertical ones, between the level and that band's edge. They're given where they lie in the gap and both charges keep the carrier on the defect, and don't show that it glows. A width is at half height, for a Gaussian. It takes one vibration along the line for all those in the cell, and so is narrower than they would give wherever soft and stiff ones both take part. A cross-section is for direct capture by many phonons alone, into one final structure, and is the coefficient over √(3kT/m), with the density-of-states mass. It leaves out capture through excited or hydrogen-like states, other vibrations, Auger capture and light, so a real one can be far larger. The carrier is taken to be in its band, though many oxides trap holes by themselves. A host's atom between the sites, with an empty site beside it, has sometimes just swung aside by about 1 Å, with its bonds whole. A small v is a vacancy.", "notes_with_values_in_HSE06_unless_they_name_another_method": ["In this host HSE06 traps a hole with no defect, about 0.29 eV from its band's edge. So a defect binds one only by as much as its level is deeper than that.", "Some of these results are doubtful; see the notes after them."], "band_gap_eV": {"HSE06": 5.24, "DD-r²SCAN": 6.03, "HISS": 5.89, "r²SCAN": 4.23}, "level_above_valence_band_eV": {"HSE06": 3.1, "DD-r²SCAN": 3.71, "HISS": 3.4, "r²SCAN": 2.68}, "distance_between_the_minima_u½Å": {"HSE06": 5.23, "DD-r²SCAN": 5.09, "HISS": 5.13, "r²SCAN": 5.06}, "longest_move_of_an_atom_Å": {"HSE06": 0.8, "DD-r²SCAN": 0.78, "HISS": 0.77, "r²SCAN": 0.81}, "part_of_each_relaxation_energy_from_ions_beyond_the_cell_eV": 0.31, "states": [{"charge": 0, "net_spin_μB": 5, "structure_in_HSE06": "One Fe lies 0.78 Å from a 7-fold site of La, with 4 O at 1.90 to 1.92 Å.", "relaxation_energy_eV": {"HSE06": 1.8, "DD-r²SCAN": 1.88, "HISS": 1.98, "r²SCAN": 1.61}, "phonon_energy_meV": {"HSE06": 52, "DD-r²SCAN": 53, "HISS": 53, "r²SCAN": 51}, "Huang_Rhys_factor": {"HSE06": 34.0, "DD-r²SCAN": 35.0, "HISS": 36.0, "r²SCAN": 30.0}}, {"charge": -1, "net_spin_μB": 4, "structure_in_HSE06": "One O lies between the sites, with 4 La at 2.33 to 2.59 Å and 3 O at 2.89 Å. One Fe lies 0.43 Å from a 7-fold site of La, with 3 O at 1.95 Å. A 4-fold site of O is empty, 1.04 Å from the O and 2.02 Å from the Fe. Those two atoms are 3.06 Å apart.", "relaxation_energy_eV": {"HSE06": 1.31, "DD-r²SCAN": 1.35, "HISS": 1.37, "r²SCAN": 1.15}, "phonon_energy_meV": {"HSE06": 23, "DD-r²SCAN": 23, "HISS": 23, "r²SCAN": 23}, "Huang_Rhys_factor": {"HSE06": 48.0, "DD-r²SCAN": 50.0, "HISS": 50.0, "r²SCAN": 41.0}}], "electron_capture": {"reaction": "Fe_La(0) + e⁻ → Fe_La(-1)", "centre": "neutral", "energy_released_eV": {"HSE06": 2.14, "DD-r²SCAN": 2.32, "HISS": 2.49, "r²SCAN": 1.55}, "barrier_rests_on_an_extended_curve_in": "HSE06, DD-r²SCAN, HISS and r²SCAN", "barrier_on_the_curves_eV": {"HSE06": "0.2 to 0.4, by where the extension begins", "DD-r²SCAN": "0.3 to 0.6, by where the extension begins", "HISS": "0.7 to 1.2, by where the extension begins", "r²SCAN": 0.03}, "Marcus's_barrier_eV": {"HSE06": 0.05, "DD-r²SCAN": 0.08, "HISS": 0.1, "r²SCAN": 0.01}, "emitted_light_eV": {"HSE06": 0.82, "DD-r²SCAN": 0.97, "HISS": 1.12, "r²SCAN": 0.4}, "absorbed_light_that_frees_the_carrier_eV": {"HSE06": 3.94, "DD-r²SCAN": 4.21, "HISS": 4.47, "r²SCAN": 3.15}, "doubts_on_the_cross_section": "The coupling along the line is very weak, as it is where symmetry forbids it, so other vibrations, or a band just past the edge, may carry the capture.", "direct_multiphonon_cross_section_at_300_K_cm²": {"r²SCAN": 1.2e-17}, "in_HSE06": {"coupling_eV_per_u½Å": 0.0006, "coupling_taken_at": "Fe_La(-1)", "Sommerfeld_factor_at_300_K": 1.0}}, "hole_capture": {"reaction": "Fe_La(-1) + h⁺ → Fe_La(0)", "centre": "attractive", "energy_released_eV": {"HSE06": 3.1, "DD-r²SCAN": 3.71, "HISS": 3.4, "r²SCAN": 2.68}, "Marcus's_barrier_eV": {"HSE06": 0.38, "DD-r²SCAN": 0.67, "HISS": 0.45, "r²SCAN": 0.31}, "emitted_light_eV": {"HSE06": 1.3, "DD-r²SCAN": 1.82, "HISS": 1.43, "r²SCAN": 1.07}, "its_width_at_0_K_eV": {"HSE06": 0.39, "DD-r²SCAN": 0.4, "HISS": 0.41, "r²SCAN": 0.37}, "absorbed_light_that_frees_the_carrier_eV": {"HSE06": 4.42, "DD-r²SCAN": 5.06, "HISS": 4.77, "r²SCAN": 3.83}, "doubts_on_the_cross_section": "An attractive centre often captures much faster through its hydrogen-like states.", "direct_multiphonon_cross_section_at_300_K_cm²": {"HSE06": 1.7e-21, "DD-r²SCAN": "under 1e-24", "HISS": 5.4e-22, "r²SCAN": 5.5e-20}, "in_HSE06": {"coupling_eV_per_u½Å": 0.027, "coupling_taken_at": "Fe_La(-1)", "Sommerfeld_factor_at_300_K": 8.5, "coefficient_at_300_K_cm³_per_s": 1.3e-14, "cross_section_cm²": {"150 K": 2.9e-22, "450 K": 1.2e-20}, "its_activation_energy_near_300_K_eV": 0.11}}, "agreement_between_methods": {"the_level_lies": {"in the gap's upper half": "HSE06, DD-r²SCAN, HISS and r²SCAN"}, "the_electron's_capture_is": {"inverted": "HSE06, DD-r²SCAN, HISS and r²SCAN"}, "the_hole's_capture_is": {"inverted": "HSE06, DD-r²SCAN, HISS and r²SCAN"}, "range_of_λ_among_the_hybrids_as_percent_of_its_mean": 7}, "atoms_in_HSE06": {"orbital_that_takes_the_carrier": "By Löwdin's projections at x = 0.43 and one k-point, which can make like atoms differ, it has 81% on Fe1 (mostly d) and 8% on O4 (mostly p), and 0% on the half of the atoms that is furthest from the defect.", "bonds_and_near_distances_that_change_most_Å_from_0_to_-1": ["O4–Fe1 1.923 → 3.061", "O4–La5 3.483 → 2.586", "La1–O9 2.718 → 2.910", "La2–O8 2.718 → 2.910", "La4–O10 2.722 → 2.541", "O9–La6 2.721 → 2.543"], "columns": "atom | place at x = 0, in Å from the defect's middle | move to x = 1, in Å | moments at x = 0 and 1, in μB | Bader charges likewise", "nearest_atoms": ["Fe1 | 0.00 0.00 0.00 | 0.00 0.00 0.34 | 4.11 3.62 | 1.79 1.33", "O1 | 0.00 -1.90 0.12 | 0.00 -0.04 -0.07 | 0.19 0.10 | -1.37 -1.41", "O2 | 1.64 0.95 0.12 | 0.03 0.02 -0.07 | 0.19 0.10 | -1.37 -1.41", "O3 | -1.64 0.95 0.12 | -0.03 0.02 -0.07 | 0.19 0.10 | -1.37 -1.41", "O4 | 0.00 0.00 -1.92 | 0.00 0.00 -0.80 | 0.19 0.00 | -1.35 -1.41", "La1 | -2.01 1.15 -2.43 | 0.01 0.00 0.03 | 0.01 0.01 | 2.14 2.12", "La2 | 2.01 1.15 -2.43 | -0.01 0.00 0.04 | 0.01 0.01 | 2.14 2.12", "La3 | 0.00 -2.31 -2.44 | 0.00 0.01 0.04 | 0.01 0.01 | 2.14 2.13", "O5 | 0.00 2.62 2.35 | 0.00 0.00 -0.01 | 0.00 0.00 | -1.44 -1.45", "O6 | -2.26 -1.30 2.37 | 0.04 0.01 -0.01 | 0.00 0.00 | -1.45 -1.45", "O7 | 2.26 -1.30 2.37 | -0.04 0.01 -0.01 | 0.00 0.00 | -1.45 -1.45", "O8 | 2.03 -1.16 -3.87 | 0.23 -0.15 -0.07 | 0.00 0.00 | -1.47 -1.45", "O9 | -2.03 -1.16 -3.87 | -0.23 -0.15 -0.07 | 0.00 0.00 | -1.47 -1.45", "O10 | 0.00 2.33 -3.91 | 0.00 0.28 -0.06 | 0.00 0.00 | -1.47 -1.45", "La4 | 0.00 4.55 -2.34 | 0.00 0.01 -0.02 | 0.00 0.00 | 2.14 2.14", "La5 | 0.00 0.02 -5.41 | 0.00 0.00 0.10 | 0.00 0.00 | 2.12 2.13", "La6 | -1.98 -3.41 -5.38 | -0.03 0.03 0.01 | 0.00 0.00 | 2.13 2.13"]}, "curves_in_HSE06": {"columns": "x | Q in u½Å | the cell's energy in eV above its own minimum, of Fe_La(0) | of Fe_La(-1). Brackets mark a point that the curve leaves out, as one charge's electrons are changing their state there or before it, and a dash one that wasn't obtained.", "points": ["-0.39 | -2.02 | 2.676 | –", "-0.31 | -1.63 | 1.460 | (3.541)", "-0.23 | -1.19 | 0.629 | (2.454)", "-0.17 | -0.90 | 0.317 | (1.941)", "0.00 | 0.00 | 0.000 | (1.005)", "0.14 | 0.75 | 0.112 | (0.667)", "0.29 | 1.49 | 0.341 | (0.511)", "0.43 | 2.24 | 0.599 | 0.413", "0.57 | 2.99 | 0.845 | 0.241", "0.71 | 3.73 | 1.070 | 0.114", "0.86 | 4.48 | 1.279 | 0.031", "1.00 | 5.23 | 1.492 | 0.000", "1.31 | 6.84 | 2.123 | 0.221", "1.49 | 7.77 | 2.758 | 0.667", "1.65 | 8.63 | 3.725 | 1.473", "1.80 | 9.40 | 5.065 | 2.680"]}, "host_crystal": {"primitive_cell_Å": ["3.9352 0.0000 0.0000", "-1.9676 3.4080 0.0000", "0.0000 0.0000 6.1270"], "supercell_matrix": [[2, 4, 0], [2, -2, 0], [-1, -2, -2]], "nearest_image_Å": 13.6, "means_over_directions_in_r²SCAN": {"optical_permittivity": 4.45, "static_permittivity": 26.2, "mean_longitudinal_optical_phonon_meV": 64}, "masses_of_one_band_and_valley_in_HSE06": {"electron": {"density_of_states": 1.0, "harmonic_mean": 1.0}, "hole": {"density_of_states": 2.3, "harmonic_mean": 1.9}}}, "notes_on_the_results": {"notes_with_values_in_HSE06_unless_they_name_another_method": ["In HSE06, DD-r²SCAN, HISS and r²SCAN the carrier changes its orbital on the defect between the minima. The curves keep to one orbital, so barriers beyond that change are less sure.", "In HSE06, DD-r²SCAN, HISS and r²SCAN an atom moves by over 0.6 Å, so one straight vibration describes the change only roughly."]}, "run_times": ["HSE06 relaxation and search for lower electronic states in our DFT code, 3 runs (120 atoms): 32 to 41 s each on one H100.", "HSE06 in our DFT code: both charges' relaxations, the points of both curves, and the searches for lower electronic states (120 atoms): 459 s on one H100.", "HSE06 relaxation of the perfect supercell, and band edges in the primitive cell, in our DFT code (120 atoms): 19 s on one H200.", "HSE06 electron–phonon couplings with the band edges in our DFT code (120 atoms): 244 s on one H100.", "DD-r²SCAN in our DFT code: both charges' relaxations, the points of both curves, and the searches for lower electronic states (120 atoms): 566 s on one H100.", "DD-r²SCAN relaxation of the perfect supercell, and band edges in the primitive cell, in our DFT code (120 atoms): 19 s on one H200.", "HISS in our DFT code: both charges' relaxations, the points of both curves, and the searches for lower electronic states (120 atoms): 553 s on one H100.", "HISS relaxation of the perfect supercell, and band edges in the primitive cell, in our DFT code (120 atoms): 31 s on one H200.", "r²SCAN in our DFT code: both charges' relaxations, the points of both curves, and the searches for lower electronic states (120 atoms): 1,800 s on 32 vCPUs (AMD EPYC).", "r²SCAN relaxation of the perfect supercell, and band edges in the primitive cell, in our DFT code (120 atoms): 18 s on 32 vCPUs (AMD EPYC)."]}